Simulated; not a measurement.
{"formula": "Zr5CoSb3", "space_group": "P6_3/mcm", "property": "phonon-limited electrical resistivity", "method": {"name": "An attempt at harmonic phonons and their coupling to the electrons by linear response in r²SCAN, without spin–orbit coupling, and then at the Boltzmann equation, whose result our own script scales to the converged plasma energy", "program": "dft", "known_error": "In our tests it gave 0.35 to 1.6 times the measured resistivities of 37 compounds, and typically 0.85 times."}, "notes": ["Spin fluctuations are left out, and if they are strong here they would add to the resistivity.", "The remaining notes are on the crystal's structure and ground state.", "r²SCAN puts the magnetic metals Cr, Fe and Co too low in energy beside many of their compounds, so one that has been made can seem unstable, most of all where that element is among its competing phases.", "r²SCAN can give a metal moments that are too large, or that the real one lacks, and can choose the wrong order."], "caution": "Some of these results are doubtful; see the notes after them.", "structure": {"cell": {"a": 8.632, "c": 5.774}, "sites": [["Zr", "4d", "1/3", "2/3", 0], ["Zr", "6g", 0.2537, 0, 0.25], ["Co", "2b", 0, 0, 0], ["Sb", "6g", 0.6097, 0, 0.25]], "relaxed_in": "r²SCAN", "starting_structure": "a calculated one from the Materials Project"}, "values": {"resistivity_300K_microohm_cm": null}, "ground_state": {"method": "r²SCAN", "program": "dft", "energy_above_hull_meV_per_atom": 17, "magnetic_order": "antiferromagnetic"}, "notes_on_the_results": {"notes": ["No value is given. The ground state has moments, which a run in PBEsol didn't keep, and this calculation is of the crystal without them.", "The run's numbers follow all the same. They may be far off.", "The DFT code relaxed the crystal again in r²SCAN, where its volume is 0.2% smaller. Linear response gave its harmonic phonons and their coupling to the electrons, on a mesh that stands for a supercell 12 Å wide. The electrons' smearing of 0.4 eV, with which the phonons were calculated, can hide a weak charge-density wave. For the sums over the Fermi surface, the phonons and their coupling were interpolated onto a much denser mesh.", "By the Boltzmann equation, phonons give a perfect crystal 90.5 μΩ cm at 300 K, as the inverse of its mean conductivity. It is 141 in the plane of a and b, and 52.9 along c.", "Carriers, in r²SCAN: a plasma energy of 2.80 eV, 0.84 states per eV per atom at the Fermi level, and a root mean square speed of 0.27 × 10⁶ m/s. The plasma energy is a root mean square over directions. It is 2.25 in the plane of a and b, and 3.66 along c. The density of states is averaged over much less than 0.1 eV, and a mean over that range differs from it.", "Scattering: λ = 0.63, and λ_tr = 0.62 with each collision counted by how much it turns the current. Half of λ_tr comes from phonons under 15.1 meV. The lifetime, by Drude's formula, is 6.90 fs.", "In μΩ cm, the resistivity is 1207 λ_tr over the square of the plasma energy in eV, times 0.96 for how fully 300 K excites the phonons, and times 0.99 for the rest: the current favours the states that scatter least, and the bands change within kT of the Fermi level. With only the temperature and the phonons' excitation changed, as in Ziman's formula, it rises by 0.357% per K at 300 K, and falls to 15.3 μΩ cm at 77 K, where that formula errs high. Half of the resistivity at 77 K comes from phonons under 12.5 meV.", "The mean free path, weighted by the current, is 2.46 nm. That is so short that a real crystal's resistivity would begin to saturate, below this value. A square wire 8 nm wide along c, the best of three directions at right angles, would have 61.1 μΩ cm, if its walls scatter every electron diffusely. Wires in other directions may differ: in our two tests on cubic metals, they gave up to 7% more in NiAl, and about twice as much in ReO₃.", "By Drude's formula, the resistivity is scaled from the plasma energy on the Fermi surface's mesh to the converged one. The mean free path isn't scaled, and its change with the mesh isn't given. With an eighth of the points on the mesh for the Fermi surface, the resistivity comes out 1% lower, and the wire's differs by 2%. The full mesh's density of states is within 3% of the converged one. The phonons' own mesh wasn't refined."]}, "run_times": {"this_property": ["r²SCAN single point (18 atoms, 36 k-points): 12 s on 4 vCPUs (AMD EPYC).", "r²SCAN single point (18 atoms, 324 k-points): 8 s on 16 vCPUs (AMD EPYC).", "r²SCAN relaxation (18 atoms, 175 k-points, 6 steps): 16 s on 16 vCPUs (AMD EPYC).", "r²SCAN DFPT electron–phonon coupling with its ground state, Boltzmann resistivity and Eliashberg equations (18 atoms, 6×6×6 k-mesh, 2×2×2 q-mesh, 14×14×14 fine k- and q-mesh): 31 min on 60 vCPUs (Intel Xeon).", "Together these used 31 vCPU-hours."]}}